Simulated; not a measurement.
{"formula": "LaCu3O4", "space_group": "Pm-3n", "property": "magnetic ground state among collinear orders", "method": {"name": "r²SCAN", "program": "dft", "known_error": "On oxides and halides that come out as metals without a U in our tests, it told rightly whether a magnet has a net moment or is an antiferromagnet in 25 of 44, and gave moments to 32 of 38 that have no magnetic order. Its competing phases and elements may have used one too. Put on one zero, their energies agreed within 0.13 meV per atom in nine of ten, but about one magnetic run in fifty ended in another state."}, "notes": ["The moments are spins alone, and a site's is that within a sphere whose radius is about 0.4 of its atom's shortest bond.", "r²SCAN binds monovalent Cu in oxides too weakly against divalent Cu and the metal, by about 0.1 eV for each Cu atom in our test against measurement. So it makes Cu₂O unstable against CuO and Cu, though the real one is stable.", "Without a U, r²SCAN can turn an insulating oxide or halide with moments into a metal.", "r²SCAN can give a metal moments that are too large, or that the real one lacks, and can choose the wrong order."], "caution": "Some of these results are doubtful; see the notes after them.", "structure": {"cell": {"a": 5.747}, "sites": [["La", "2a", 0, 0, 0], ["Cu", "6c", 0.25, 0, 0.5], ["O", "8e", 0.25, 0.25, 0.25]], "relaxed_in": "r²SCAN", "starting_structure": "a calculated one from the Alexandria database"}, "values": {"magnetic_order": "antiferromagnetic", "kind_of_order_is_decided_in_this_method": true, "net_moment_μB_per_formula_unit": 0.0, "site_moments_μB": {"Cu": [0.38, -0.38, 0.33, -0.33], "O": [0.15, -0.15, 0.07, -0.07]}, "list_of_orders": [{"order": "the ground state's order (spins opposed in 2/3 of the Cu–Cu pairs at 2.88 Å and 1/3 at 3.52 Å)", "energy_meV_per_magnetic_atom": -11.4}, {"order": "spins opposed in half of the Cu–Cu pairs at 2.88 Å and half at 3.52 Å", "energy_meV_per_magnetic_atom": -10.6}, {"order": "spins opposed in 2/3 of the Cu–Cu pairs at 2.88 Å and 2/3 at 3.52 Å", "energy_meV_per_magnetic_atom": -9.5}, {"order": "spins opposed in 1/3 of the Cu–Cu pairs at 2.88 Å and 2/3 at 3.52 Å", "energy_meV_per_magnetic_atom": -6.9}, {"order": "spins opposed in all of the Cu–Cu pairs at 2.88 Å and half at 3.52 Å", "energy_meV_per_magnetic_atom": -3.9}, {"order": "parallel spins", "energy_meV_per_magnetic_atom": 0}]}, "ground_state": {"method": "r²SCAN", "program": "dft", "energy_above_hull_meV_per_atom": 65}, "notes_on_the_results": {"notes": ["By their coarse meshes of k-points, the list's energies can be several meV off.", "Spins are opposed in 2/3 of the Cu–Cu pairs at 2.87 Å and in 1/3 at 3.52 Å.", "This is the lowest state found from 12 collinear starts. The list's distances and energies, per Cu, are from rougher runs with fewer k-points, on the structure relaxed from parallel spins. With the two compared states relaxed and with the full k-points, this state lies 10.2 meV per Cu below parallel spins. The list leaves out further states, from −5.6 up.", "In its magnetic order, a distortion shifts atoms by up to 0.01 Å, which is averaged out in the structure that is given."]}}